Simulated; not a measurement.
{"formula": "SrMgPt", "space_group": "Pnma", "property": "plasma frequency and Fermi velocity", "method": {"name": "r²SCAN", "program": "The DFT code and BoltzTraP2 26.3.1", "known_error": "In our tests on 28 metals, its plasma frequencies missed the measured ones by 13% in the median and were mostly too high, most of all in the magnets Fe and FeSn, at 1.7 and 2.6 times the measured."}, "notes": ["BoltzTraP2 interpolated the bands from 330 irreducible k-points. The sums over the Fermi surface are at 300 K, without spin–orbit coupling. The plasma frequency is Drude's, unscreened. All electrons are taken to have one mean free path λ, which isn't calculated. Correlations that make electrons heavier are left out."], "values": {"plasma_frequency_eV": 3.73, "rms_fermi_velocity_1e5_m_per_s": 6.39, "resistivity_times_mean_free_path_1e-16_ohm_m2": 24.1, "lowest_plasma_frequency_eV": 3.36, "highest_plasma_frequency_eV": 4.06, "resistivity_times_mean_free_path_along_best_axis_1e-16_ohm_m2": 19.8, "resistivity_times_mean_free_path_along_worst_axis_1e-16_ohm_m2": 27.8}, "structure": {"cell": {"a": 7.572, "b": 4.431, "c": 8.594}, "sites": [["Sr", "4c", 0.0278, 0.25, 0.1778], ["Mg", "4c", 0.1364, 0.25, 0.5617], ["Pt", "4c", 0.2806, 0.25, 0.8829]], "relaxed_in": "r²SCAN", "starting_structure": "a calculated one from the Materials Project"}, "ground_state": {"method": "r²SCAN", "program": "dft", "energy_above_hull_meV_per_atom": 0, "magnetic_order": "none"}, "notes_on_the_results": {"notes": ["The plasma frequency is 4.06 eV along b, 3.73 along a and 3.36 along c, with a root mean square of 3.73.", "The resistivity times λ is 19.8 × 10⁻¹⁶ Ω m² along b, 26.1 along a and 27.8 along c, with a harmonic mean of 24.1."]}, "run_times": {"this_property": ["r²SCAN single point with band energies, 5 runs (12 atoms, 168 k-points): from 7 s (bands at 60 k-points) to 19 s (bands at 320 k-points) on 16 vCPUs (AMD EPYC), summing to 74 s.", "BoltzTraP2, band interpolation and Boltzmann transport, 3 runs (12 atoms, 6 bands): from 5 s (330 irreducible k-points) to 7 s (140 irreducible k-points) on 4 vCPUs (AMD EPYC), summing to 18 s.", "Together these used 21 vCPU-minutes."]}}